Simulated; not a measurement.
{"case": "Pd in place of Ti at the interface of TiSi(101) on Si(001)", "method": "The results below are calculated by density functional theory, and not measured. Each follows the name of its functional. The learned potential PET-MAD relaxed 162 starting structures. From its lowest and undistorted sites, r²SCAN in our DFT code (PAW, 500 eV, Gaussian smearing of 0.1 eV) relaxed 19 to 0.02 eV/Å on a shifted 3×3 k-mesh, and gave the listed sites' values on 6×6. The slab has a dipole correction. Its two ends are held, at the distance that PET-MAD's relaxation or else the clean cell gave, unless r²SCAN's stress across it was over 0.3 GPa and so reset that. HSE06, also in our DFT code, ran on the whole cell at r²SCAN's structures. Its value is its difference from r²SCAN on 4×4, added to r²SCAN's. Taking that on 3×3 instead moves the energies and shifts that are given by up to 0.02 eV. For 4 of HSE06's sites our DFT code warned that a state with a gap or unpaired electrons might lie lower, which wasn't pursued. Band edges are the bulk crystal's in the same functional, placed in the cell by the potential at its atoms. For the lower density, only each region's lowest site, and any undistorted rival of a distorted one, were relaxed again by r²SCAN in a wider cell, with spin where they had it and values on 3×3. The meshes leave a change of under about 0.03 eV between the densities unresolved. A site has spin only where a moment is given. Nothing has spin–orbit coupling.", "check_against_measurements": "This method failed its check against measurements: r²SCAN missed 14 segregation and partition energies at silicides and germanides by 0.46 eV (root mean square), against 0.28 eV for guessing zero, though nearly all of those rest on one study each and about half weren't at equilibrium. Its shifts at the lowest site missed 22 measured changes in the effective barrier, mostly at unknown densities of dopant, by 0.26 eV, against 0.29 eV for guessing no change, and had the right sign for only 11 of the 15 that were 0.1 eV or more. No measurement tested the segregation energy from the semiconductor's interior, which site is lowest, the barriers themselves, or any value in HSE06 or at the lower density.", "numerical_checks": "In 24 cases at contacts, r²SCAN single points in VASP came within 0.08 eV of our DFT code's for one segregation energy each and any shift, and a finer k-mesh moved those by up to 0.04 eV. A longer search found no lower site for that energy but for a form of Se in Si that only a dense sheet can take. A slab thinner by a fifth moved four dopants' energies at one contact by up to 0.07 eV from the semiconductor's interior and 0.13 eV from the metal's.", "limits": "This is one ordered interface at 0 K, with one dopant atom in each cell. It has no steps, dislocations, vacancies, clusters or second phases, which can dominate a real sample, and nothing tests whether so much of the dopant would dissolve.", "interface": "Calculated figures here are r²SCAN's, unless another method is named. TiSi (FeB type, space group Pnma, with a = 6.51, b = 3.63 and c = 4.99 Å before straining) is laid with its (101) face on Si(001), and its [0 1 0] direction along the semiconductor's [1 −1 0]. The semiconductor has r²SCAN's own lattice, and the contact is strained to fit it, by +6.0% along that direction and −6.1% across it. This orientation was picked because it fits a small cell, and needn't be the one in which a real film grows. The Si ends in a plane of 4 Si, with 2 bonds between those atoms. The next plane has 4 Si and 2 Ti, and the one over it 4 Si and 2 Ti. The bonds from the semiconductor to the contact, up to 1.2 times the sum of the covalent radii, are 8 Si–Ti of 2.70 to 2.83 Å and 2 Si–Si of 2.55 Å. The slab has 30 Å of the semiconductor under 13 Å of the contact. The contact's far face is held on the strained crystal's sites, and is bare. Hydrogen closes every bond of the semiconductor's far face. The learned potential PET-MAD searched over where each crystal ends and how the two lie, with single atoms of Ti and Si added or removed, and r²SCAN relaxed 10 of its lowest structures. The lowest of those was taken. Short anneals with that potential then found no lower arrangement of the same atoms. The search may have missed a lower structure, and kept only abrupt ones, so any mixing or further reaction of the two crystals is left out. The structure wasn't compared with a measured one.", "definitions": "The segregation energy is that of the cell with Pd on the lowest site found at the interface, less that with it on the lowest found in one side's interior, both in place of Ti. It is negative where the dopant prefers the interface, which reaches from about 2.7 Å under the boundary to 4.0 Å over it. The boundary is the height at which Si, below, meets TiSi. The energies in sites count from that lowest site at the interface. Every cell is neutral and has one dopant, so in an interior too the dopants form a sheet. Its carriers can pass to the other side, 1 to 2 nm away, so that reference isn't a bulk crystal's at a set Fermi level. The shift is the doped cell's barrier for electrons less the clean cell's, from the electrostatic potential at the deep atoms of each side, so that it includes any band bending in the first 1 to 2 nm. The barrier for holes changes by as much the other way. A barrier lies between the Fermi level and a band edge of bulk Si, and is negative where the Fermi level is in that band. Pd was also tried in place of Si or as an interstitial, with DFT only where the potential put that near the lowest. Sites that replace different atoms are compared at the chemical potentials that the crystals Si and TiSi set.", "warnings": ["Some of these results are doubtful; see the notes after them."], "dopant_density_in_1e14_per_cm2": 1.69, "segregation_energy_eV": {"from the interior of TiSi": {"r2SCAN": -0.05, "HSE06": 0.01}}, "electron_barrier_shift_eV": {"r2SCAN": 0.0, "HSE06": 0.0}, "lowest_site_at_the_interface": {"relaxed_in": "r2SCAN", "place": "the second atomic layer of TiSi", "sort": "in place of Ti", "height_over_the_boundary_A": 2.4, "neighbours": "7 Si at 2.44 to 2.75 Å and 5 Ti at 3.05 to 3.15 Å", "replaces_atom": 103}, "barriers_eV": {"r2SCAN": {"clean": {"for electrons": 0.44, "for holes": 0.34}, "doped": {"for electrons": 0.44, "for holes": 0.34}}, "HSE06": {"clean": {"for electrons": 0.6, "for holes": 0.56}, "doped": {"for electrons": 0.6, "for holes": 0.56}}}, "at_a_lower_density_in_r2SCAN": {"dopant_density_in_1e14_per_cm2": 0.84, "segregation_energy_eV": {"from the interior of TiSi": -0.29}, "electron_barrier_shift_eV": 0.0, "neighbours_at_the_interface": "7 Si at 2.41 to 2.71 Å and 5 Ti at 3.03 to 3.13 Å"}, "over_all_sorts_of_site_in_r2SCAN": {"lowest_sort": {"at the interface": "as an interstitial", "inside Si": "as an interstitial", "inside TiSi": "in place of Ti"}, "segregation_energy_eV": {"from the interior of Si": -1.77, "from the interior of TiSi": -1.02}, "electron_barrier_shift_eV": -0.15}, "sites": [{"relaxed_in": "r2SCAN", "place": "the interior of Si", "sort": "as an interstitial", "height_over_the_boundary_A": -14.1, "neighbours": "7 Si at 2.41 to 2.65 Å", "counts_as_the_interface": false, "energy_eV": {"r2SCAN": 0.81}}, {"relaxed_in": "r2SCAN", "place": "the interior of Si", "sort": "as an interstitial", "height_over_the_boundary_A": -12.9, "neighbours": "10 Si at 2.44 to 2.79 Å", "counts_as_the_interface": false, "energy_eV": {"r2SCAN": 0.81}}, {"relaxed_in": "r2SCAN", "place": "the first atomic layer of Si", "sort": "in place of Si", "height_over_the_boundary_A": -0.5, "neighbours": "6 Si at 2.40 to 2.55 Å and 1 Ti at 2.81 Å", "replaces_atom": 88, "counts_as_the_interface": true, "energy_eV": {"r2SCAN": -0.93}, "electron_barrier_shift_eV": {"r2SCAN": 0.14}}, {"relaxed_in": "r2SCAN", "place": "the interface", "sort": "as an interstitial", "height_over_the_boundary_A": 0.1, "neighbours": "7 Si at 2.38 to 2.48 Å and 3 Ti at 2.99 to 3.14 Å", "counts_as_the_interface": true, "energy_eV": {"r2SCAN": -0.97, "HSE06": -1.1}, "electron_barrier_shift_eV": {"r2SCAN": -0.15, "HSE06": -0.17}}, {"relaxed_in": "r2SCAN", "place": "the first atomic layer of TiSi", "sort": "in place of Ti", "height_over_the_boundary_A": 0.9, "neighbours": "9 Si at 2.38 to 3.22 Å and 3 Ti at 3.00 to 3.35 Å", "replaces_atom": 101, "moved_off_that_site_A": 0.4, "counts_as_the_interface": true, "energy_eV": {"r2SCAN": 0.11}, "electron_barrier_shift_eV": {"r2SCAN": 0.07}}, {"relaxed_in": "r2SCAN", "place": "the second atomic layer of TiSi", "sort": "in place of Ti", "height_over_the_boundary_A": 2.4, "neighbours": "7 Si at 2.44 to 2.75 Å and 5 Ti at 3.05 to 3.15 Å", "replaces_atom": 103, "counts_as_the_interface": true, "energy_eV": {"r2SCAN": 0.0, "HSE06": 0.0}, "electron_barrier_shift_eV": {"r2SCAN": 0.0, "HSE06": 0.0}}, {"relaxed_in": "r2SCAN", "place": "the third atomic layer of TiSi", "sort": "in place of Ti", "height_over_the_boundary_A": 3.4, "neighbours": "7 Si at 2.52 to 3.04 Å and 8 Ti at 3.11 to 3.49 Å", "replaces_atom": 102, "counts_as_the_interface": true, "energy_eV": {"r2SCAN": 0.0, "HSE06": -0.02}, "electron_barrier_shift_eV": {"r2SCAN": 0.01, "HSE06": 0.01}}, {"relaxed_in": "r2SCAN", "place": "the third atomic layer of TiSi", "sort": "in place of Ti", "height_over_the_boundary_A": 3.8, "neighbours": "7 Si at 2.43 to 2.84 Å and 7 Ti at 3.12 to 3.31 Å", "replaces_atom": 110, "counts_as_the_interface": true, "energy_eV": {"r2SCAN": 0.16}, "electron_barrier_shift_eV": {"r2SCAN": 0.01}}, {"relaxed_in": "r2SCAN", "place": "the interior of TiSi", "sort": "in place of Ti", "height_over_the_boundary_A": 7.1, "neighbours": "7 Si at 2.49 to 2.69 Å and 8 Ti at 3.14 to 3.52 Å", "replaces_atom": 129, "counts_as_the_interface": false, "energy_eV": {"r2SCAN": 0.17}}, {"relaxed_in": "r2SCAN", "place": "the interior of TiSi", "sort": "in place of Ti", "height_over_the_boundary_A": 8.5, "neighbours": "7 Si at 2.58 to 2.65 Å and 8 Ti at 3.16 to 3.39 Å", "replaces_atom": 130, "counts_as_the_interface": false, "energy_eV": {"r2SCAN": 0.05, "HSE06": -0.01}}], "change_in_an_electrons_potential_energy": {"about": "In r²SCAN, with the dopant on that lowest site: the median over the other atoms in slices of 4 Å, against the deep atoms of Si.", "height_over_the_boundary_A": [-30, -27, -22, -18, -14, -10, -6, -2, 2, 6, 10, 13], "eV": [0.0, 0.0, 0.0, 0.0, 0.0, 0.0, -0.01, 0.0, -0.13, 0.0, -0.01, 0.0]}, "structures": {"about": "Cartesian positions in Å, both relaxed in r²SCAN. The doped one has the lowest site at the interface, and began from PET-MAD's relaxed structure. Atoms count from 1.", "cell": [[7.6993, 0.0, 0.0], [0.0, 7.6993, 0.0], [0.0, 0.0, 58.937]], "boundary_z": 38.38, "held_atoms": [1, 2, 9, 10, 17, 18, 25, 26, 33, 34, 35, 36, 37, 38, 39, 40, 143, 144, 146, 147, 148, 149, 154, 155, 157, 158, 159, 160], "clean": ["Si 3.558 3.859 7.873", "Si 3.905 5.785 9.158", "Si 5.826 1.935 10.518", "Si 5.789 3.859 11.877", "Si 0.015 0.010 13.238", "Si 0.017 1.935 14.599", "Si 1.942 5.784 15.960", "Si 1.942 0.009 17.321", "Si 3.558 0.010 7.871", "Si 3.905 1.934 9.159", "Si 5.826 5.784 10.518", "Si 5.789 0.010 11.878", "Si 0.015 3.859 13.238", "Si 0.017 5.784 14.599", "Si 1.942 1.934 15.960", "Si 1.942 3.859 17.322", "Si 7.407 3.860 7.876", "Si 0.057 5.785 9.161", "Si 1.977 1.935 10.519", "Si 1.940 3.860 11.879", "Si 3.865 0.010 13.239", "Si 3.867 1.935 14.600", "Si 5.792 5.784 15.960", "Si 5.792 0.009 17.321", "Si 7.407 0.011 7.877", "Si 0.057 1.935 9.160", "Si 1.977 5.784 10.519", "Si 1.940 0.010 11.879", "Si 3.865 3.859 13.239", "Si 3.867 5.784 14.600", "Si 5.792 1.934 15.960", "Si 5.792 3.859 17.322", "H 2.086 3.859 7.664", "H 4.129 3.859 6.501", "H 2.086 0.010 7.659", "H 4.132 0.010 6.502", "H 0.270 3.860 6.501", "H 5.933 3.861 7.679", "H 5.932 0.012 7.684", "H 0.266 0.010 6.500", "Si 3.867 3.859 18.683", "Si 3.867 5.784 20.044", "Si 5.792 1.933 21.404", "Si 5.792 3.858 22.764", "Si 0.018 0.009 24.129", "Si 0.018 1.936 25.489", "Si 1.943 5.779 26.847", "Si 1.943 0.006 28.202", "Si 3.868 3.860 29.581", "Si 3.867 0.009 18.682", "Si 3.867 1.933 20.043", "Si 5.792 5.784 21.405", "Si 5.792 0.009 22.767", "Si 0.018 3.857 24.124", "Si 0.018 5.780 25.487", "Si 1.943 1.936 26.850", "Si 1.943 3.859 28.217", "Si 3.868 0.005 29.560", "Si 0.018 3.859 18.683", "Si 0.018 5.784 20.044", "Si 1.942 1.933 21.404", "Si 1.942 3.858 22.764", "Si 3.867 0.009 24.129", "Si 3.867 1.936 25.489", "Si 5.792 5.779 26.847", "Si 5.792 0.006 28.202", "Si 0.018 3.860 29.581", "Si 0.018 0.009 18.682", "Si 0.018 1.933 20.043", "Si 1.942 5.784 21.405", "Si 1.942 0.009 22.767", "Si 3.867 3.857 24.124", "Si 3.867 5.780 25.487", "Si 5.792 1.936 26.850", "Si 5.792 3.859 28.217", "Si 0.018 0.005 29.560", "Si 3.868 5.793 30.936", "Si 5.792 1.918 32.286", "Si 5.792 3.852 33.621", "Si 0.018 0.026 35.060", "Si 0.018 1.956 36.416", "Si 1.943 4.908 37.554", "Si 3.868 1.921 30.927", "Si 5.792 5.797 32.298", "Si 5.792 0.013 33.684", "Si 0.018 3.820 34.972", "Si 0.018 5.747 36.340", "Si 1.943 2.476 37.736", "Si 0.018 5.793 30.936", "Si 1.943 1.918 32.286", "Si 1.943 3.851 33.621", "Si 3.868 0.026 35.060", "Si 3.868 1.956 36.416", "Si 5.793 4.908 37.555", "Si 0.018 1.921 30.927", "Si 1.943 5.797 32.299", "Si 1.943 0.013 33.684", "Si 3.868 3.820 34.972", "Si 3.868 5.747 36.341", "Si 5.792 2.475 37.736", "Ti 0.018 6.099 39.031", "Ti 1.943 6.933 41.613", "Ti 1.943 2.291 40.561", "Si 0.018 0.567 40.462", "Si 1.943 4.845 40.227", "Si 1.943 0.226 38.945", "Si 0.018 3.559 39.370", "Ti 0.018 1.436 42.909", "Ti 1.943 5.262 44.535", "Ti 0.018 4.492 41.888", "Si 0.018 3.557 44.438", "Si 1.943 0.146 44.112", "Si 1.943 3.149 42.990", "Si 0.018 6.550 43.343", "Ti 3.868 6.099 39.031", "Ti 5.792 6.933 41.613", "Ti 5.793 2.291 40.560", "Si 3.868 0.567 40.462", "Si 5.793 4.845 40.227", "Si 5.792 0.225 38.945", "Si 3.868 3.559 39.371", "Ti 3.868 1.436 42.909", "Ti 5.793 5.262 44.535", "Ti 3.867 4.492 41.888", "Si 3.868 3.557 44.438", "Si 5.793 0.146 44.111", "Si 5.793 3.149 42.990", "Si 3.868 6.550 43.343", "Ti 1.943 2.208 45.552", "Ti 0.018 4.408 46.861", "Ti 0.018 7.451 45.845", "Si 1.943 6.110 46.969", "Si 0.018 1.820 47.286", "Ti 5.792 2.208 45.552", "Ti 3.868 4.408 46.861", "Ti 3.868 7.451 45.845", "Si 5.793 6.110 46.969", "Si 3.868 1.820 47.286", "Ti 1.943 5.149 49.510", "Ti 1.943 0.538 48.501", "Si 0.018 6.525 48.433", "Si 1.943 3.115 48.041", "Ti 0.018 7.388 50.852", "Ti 1.943 3.520 52.437", "Ti 0.018 2.761 49.760", "Si 0.018 1.816 52.369", "Si 1.943 6.098 52.033", "Si 1.943 1.393 50.919", "Si 0.018 4.810 51.255", "Ti 5.793 5.149 49.510", "Ti 5.793 0.538 48.501", "Si 3.868 6.525 48.433", "Si 5.793 3.115 48.040", "Ti 3.868 7.388 50.852", "Ti 5.793 3.520 52.437", "Ti 3.868 2.761 49.760", "Si 3.868 1.816 52.369", "Si 5.793 6.098 52.033", "Si 5.793 1.393 50.919", "Si 3.868 4.810 51.255"], "doped": ["Si 3.558 3.859 7.763", "Si 3.905 5.785 9.049", "Si 5.826 1.932 10.411", "Si 5.789 3.857 11.773", "Si 0.015 0.006 13.136", "Si 0.017 1.930 14.499", "Si 1.942 5.778 15.862", "Si 1.942 0.004 17.225", "Si 3.558 0.010 7.762", "Si 3.905 1.934 9.049", "Si 5.826 5.783 10.411", "Si 5.789 0.007 11.773", "Si 0.015 3.855 13.136", "Si 0.017 5.779 14.499", "Si 1.942 1.929 15.862", "Si 1.942 3.853 17.226", "Si 7.407 3.860 7.766", "Si 0.057 5.785 9.051", "Si 1.977 1.933 10.412", "Si 1.940 3.857 11.774", "Si 3.865 0.006 13.137", "Si 3.867 1.930 14.499", "Si 5.792 5.778 15.863", "Si 5.792 0.004 17.225", "Si 7.407 0.011 7.767", "Si 0.057 1.935 9.051", "Si 1.977 5.783 10.412", "Si 1.940 0.007 11.774", "Si 3.865 3.855 13.136", "Si 3.867 5.779 14.500", "Si 5.792 1.929 15.863", "Si 5.792 3.853 17.226", "H 2.086 3.859 7.555", "H 4.129 3.859 6.392", "H 2.086 0.010 7.549", "H 4.132 0.010 6.392", "H 0.270 3.860 6.391", "H 5.933 3.861 7.570", "H 5.932 0.012 7.575", "H 0.266 0.010 6.390", "Si 3.866 3.852 18.590", "Si 3.866 5.777 19.952", "Si 5.791 1.924 21.316", "Si 5.791 3.850 22.677", "Si 0.016 -0.003 24.046", "Si 0.016 1.925 25.404", "Si 1.941 5.766 26.771", "Si 1.941 -0.002 28.121", "Si 3.864 3.840 29.509", "Si 3.866 0.002 18.588", "Si 3.866 1.926 19.953", "Si 5.791 5.775 21.315", "Si 5.791 -0.001 22.681", "Si 0.016 3.848 24.040", "Si 0.016 5.769 25.408", "Si 1.941 1.925 26.765", "Si 1.941 3.841 28.140", "Si 3.863 -0.003 29.483", "Si 0.017 3.852 18.590", "Si 0.017 5.777 19.952", "Si 1.942 1.924 21.317", "Si 1.942 3.849 22.678", "Si 3.867 -0.003 24.046", "Si 3.867 1.925 25.404", "Si 5.791 5.766 26.773", "Si 5.791 -0.004 28.126", "Si 0.019 3.840 29.509", "Si 0.017 0.002 18.589", "Si 0.017 1.926 19.953", "Si 1.942 5.775 21.316", "Si 1.942 -0.001 22.682", "Si 3.867 3.848 24.040", "Si 3.867 5.769 25.408", "Si 5.791 1.925 26.770", "Si 5.791 3.843 28.144", "Si 0.019 -0.003 29.483", "Si 3.859 5.781 30.852", "Si 5.791 1.896 32.231", "Si 5.790 3.858 33.532", "Si 0.009 -0.025 35.003", "Si -0.049 1.944 36.292", "Si 1.941 4.809 37.582", "Si 3.865 1.904 30.866", "Si 5.791 5.785 32.198", "Si 5.791 -0.030 33.617", "Si 0.003 3.829 34.895", "Si 0.011 5.710 36.334", "Si 1.940 2.355 37.471", "Si 0.023 5.781 30.852", "Si 1.941 1.901 32.234", "Si 1.941 3.847 33.559", "Si 3.873 -0.025 35.004", "Si 3.930 1.944 36.293", "Si 5.792 4.905 37.568", "Si 0.017 1.905 30.866", "Si 1.941 5.785 32.226", "Si 1.941 -0.012 33.632", "Si 3.879 3.829 34.896", "Si 3.872 5.710 36.335", "Si 5.790 2.459 37.720", "Ti 0.135 6.122 39.026", "Ti 1.942 7.003 41.576", "Pd 1.950 2.349 40.753", "Si 0.025 0.651 40.414", "Si 1.942 4.830 40.293", "Si 1.941 0.352 38.858", "Si 0.003 3.523 39.363", "Ti 0.007 1.437 42.929", "Ti 1.943 5.282 44.537", "Ti -0.041 4.483 41.892", "Si 0.016 3.568 44.441", "Si 1.943 0.153 44.093", "Si 1.944 3.172 43.045", "Si 0.020 6.553 43.314", "Ti 3.747 6.122 39.026", "Ti 5.794 6.968 41.575", "Ti 5.791 2.332 40.526", "Si 3.860 0.647 40.415", "Si 5.792 4.900 40.146", "Si 5.790 0.228 38.917", "Si 3.884 3.527 39.361", "Ti 3.881 1.437 42.931", "Ti 5.793 5.262 44.520", "Ti 3.928 4.484 41.892", "Si 3.871 3.569 44.440", "Si 5.793 0.135 44.101", "Si 5.793 3.134 42.978", "Si 3.867 6.553 43.314", "Ti 1.944 2.216 45.547", "Ti 0.021 4.417 46.863", "Ti 0.024 7.454 45.829", "Si 1.943 6.119 46.966", "Si 0.019 1.822 47.280", "Ti 5.793 2.207 45.531", "Ti 3.866 4.417 46.863", "Ti 3.863 7.454 45.829", "Si 5.793 6.117 46.960", "Si 3.868 1.822 47.281", "Ti 1.943 5.154 49.506", "Ti 1.943 0.543 48.502", "Si 0.017 6.531 48.429", "Si 1.943 3.121 48.039", "Ti 0.018 7.388 50.852", "Ti 1.943 3.520 52.437", "Ti 0.017 2.760 49.756", "Si 0.018 1.816 52.369", "Si 1.943 6.098 52.034", "Si 1.943 1.393 50.920", "Si 0.018 4.810 51.255", "Ti 5.793 5.152 49.507", "Ti 5.793 0.543 48.496", "Si 3.869 6.531 48.429", "Si 5.793 3.118 48.031", "Ti 3.868 7.388 50.852", "Ti 5.793 3.520 52.437", "Ti 3.870 2.760 49.756", "Si 3.868 1.816 52.369", "Si 5.793 6.098 52.034", "Si 5.793 1.393 50.920", "Si 3.868 4.810 51.255"]}, "notes_on_the_results": {"warnings": ["At the interface r²SCAN puts Pd 0.97 eV lower as an interstitial, so the main values aren't those of its lowest site.", "In r²SCAN the segregation energy from TiSi changes by −0.24 eV at the lower density, so the main value isn't a lone dopant's."]}, "run_times": ["r²SCAN relaxation in our DFT code, 23 runs (160 to 320 atoms): 206 to 495 s each on 16 vCPUs (AMD EPYC).", "search of the dopant's sites with the learned potential PET-MAD (160 atoms): 558 s on 16 vCPUs (AMD EPYC).", "r²SCAN single point in our DFT code, 28 runs (2 to 320 atoms): 3 to 584 s each on 16 vCPUs (AMD EPYC).", "HSE06 single point in our DFT code, 10 runs (160 to 161 atoms): 289 to 580 s each on 32 vCPUs (AMD EPYC).", "HSE06 single point in our DFT code (2 atoms): 7 s on 16 vCPUs (AMD EPYC).", "HSE06 single point in our DFT code (8 atoms): 61 s on 16 vCPUs (AMD EPYC).", "r²SCAN band edges of a bulk crystal in our DFT code, 2 runs (2 atoms): 5 s each on 16 vCPUs (AMD EPYC).", "HSE06 band edges of a bulk crystal in our DFT code (2 atoms): 7 s on 16 vCPUs (AMD EPYC)."]}